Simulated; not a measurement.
{"reaction": "MoO2(OEt)2 → MoO2(OEt) + OEt", "what": "Loss of OEt from diethoxodioxomolybdenum as a radical, in the gas", "ligands": {"OEt": "ethoxo"}, "about": "Each species is calculated as one uncharged molecule in vacuum, in its lowest form found, whatever its form in a real solid, liquid or vapour. Molecules are chosen to fill series, and some have never been made.", "series": ["Loss of OEt from MO2(OEt)2 as a radical, in the gas", "Loss of X from MoO2X2 as a radical, in the gas"], "method": {"program": "The DFT code, in Gaussian basis sets, with all electrons and scalar relativity (X2C).", "structures": "Shapes, conformers and spins were searched with the learned potential OrbMol-v2. The lowest few of each spin were then relaxed in PBE0-D3(BJ), which also gave the harmonic vibrations. That used x2c-TZVPPall on C and H, and the energies' basis on other atoms.", "energies": "Single points on those structures, each with a search for lower electronic states, in x2c-TZVPPall (quadruple zeta from K on) with added diffuse functions, and with no counterpoise correction. Open shells are unrestricted, and so is a singlet where that lowers it. Each species has the spin that is lowest in ωB97M-V, which is the main method. ωB97M(2) is a double hybrid. Its second-order term can fail badly for a partly filled d shell, above all in the first row.", "CCSD(T)": "On restricted Hartree–Fock orbitals, in x2c-TZVPPall, plus MP2's change on going to x2c-QZVPPall with added diffuse functions. Hf to Hg instead have cc-pwCVTZ-PP and cc-pwCVQZ-PP, with core potentials. The valence is correlated, with any shells just under it, and the rest is frozen. It isn't extrapolated to a complete basis.", "thermal_terms": "An ideal gas at 1 bar, of rigid rotors with PBE0-D3(BJ)'s unscaled harmonic vibrations. The entropy of modes under about 100 cm⁻¹ is damped by Grimme's formula. Only one conformer counts, so entropies and free energies of floppy molecules are rough. All the methods share these terms, and the spin–orbit shift.", "charges_and_bond_orders": "Intrinsic charges and spin populations come from the DFT code's own form of intrinsic atomic orbitals, and bond orders are Wiberg–Mayer indices in similar orbitals.", "spin_orbit_coupling": "Its shift is that of self-consistent two-component PBE0, in a triple-zeta basis with spin–orbit core potentials on heavy atoms. A light degenerate radical has its first-order lowering instead, and a free F, Cl or Br atom has its hydride's shift plus that lowering (an atom's from the DFT code's built-in PBE atom)."}, "check_against_measurements": "This reaction counts as unchecked, as the check had too few cases like it. On 30 measured transition metals' bond enthalpies (nearly all to F, Cl or methyl, and none of them to Zr or Hf), ωB97M-V is off by a mean of 18 kJ/mol (4.8%), and passes the marks that were set beforehand.", "check_of_the_search": "Of 139 random reactions that were searched again, with 2.5 times the effort and other random starts, 0 of 263 species and 2 of 32 saddles came out over 4 kJ/mol lower. The largest fall in a barrier was 41 kJ/mol (13%). The reaction enthalpies moved by a mean of 0.1 kJ/mol (0.04%). That leaves out 1 whose repeat hadn't ended.", "products_less_reactants": {"enthalpy_at_298_K_kJ_per_mol": {"ωB97M-V": 392.2, "PBE0-D3(BJ)": 390.5, "r²SCAN-D4": 400.7, "ωB97M(2)": 407.7, "CCSD(T)": 407.7}, "agreement": "The 5 values agree on its sign. They span 17 kJ/mol, or 4% of ωB97M-V's.", "its_parts_kJ_per_mol": {"ωB97M-V electronic energy": 407.7, "spin–orbit shift": -0.2, "PBE0-D3(BJ) zero-point energy": -17.8, "heating to 298 K": 2.5}, "PBE0-D3(BJ)_entropy_at_298_K_J_per_mol_K": 201, "ωB97M-V_Gibbs_energy_at_1_bar_kJ_per_mol": {"298 K": 332, "500 K": 290, "700 K": 247}, "D3(BJ)_dispersion's_part_of_PBE0's_value_kJ_per_mol": 13.4}, "the_broken_bond_in_PBE0-D3(BJ)": {"ligand": "OEt", "distances_Å": {"Mo–O": 1.857}, "bond_order": 0.87, "relaxed_force_constant_N_per_m": 407, "ligand's_intrinsic_charge_e": -0.32, "ligand's_Bader_charge_e": -0.5, "electronic_energy_to_part_the_unrelaxed_fragments_kJ_per_mol": 431, "their_relaxation_afterwards_kJ_per_mol": {"the rest": -18, "the ligand": -7}}, "ceilings_on_the_rate": {"method": "A rough ceiling, as no path was searched: the equilibrium constant, times the rate at which the two products would rejoin if every collision of hard spheres 5 Å across did so, and at most kT/h. A barrier to rejoining, a change of spin or the need to line up makes the real rate lower, perhaps by powers of ten. It's the forward rate alone, in the high-pressure limit, so a small molecule at a reactor's pressure can be far slower, and a surface far faster. The rates aren't checked against measurements, and an error of 10 kJ/mol changes one 8-fold at 300 °C. The methods share their entropies, whose error can be tenfold too, and isn't in the spread.", "200 °C": {"log10_of_the_rate_per_s": {"ωB97M-V": -22.8, "PBE0-D3(BJ)": -22.6, "r²SCAN-D4": -23.7, "ωB97M(2)": -24.5, "CCSD(T)": -24.5}, "spread_across_methods_in_powers_of_ten": 1.9, "in_ωB97M-V": {"set_by": "the products' parting", "ΔH_kJ_per_mol": 391, "log10_of_the_prefactor_of_exp(−ΔH/RT)_per_s": 20.4}}, "300 °C": {"log10_of_the_rate_per_s": {"ωB97M-V": -15.2, "PBE0-D3(BJ)": -15.1, "r²SCAN-D4": -16.0, "ωB97M(2)": -16.6, "CCSD(T)": -16.6}, "spread_across_methods_in_powers_of_ten": 1.6, "in_ωB97M-V": {"set_by": "the products' parting", "ΔH_kJ_per_mol": 391, "log10_of_the_prefactor_of_exp(−ΔH/RT)_per_s": 20.4}}, "400 °C": {"log10_of_the_rate_per_s": {"ωB97M-V": -9.9, "PBE0-D3(BJ)": -9.8, "r²SCAN-D4": -10.6, "ωB97M(2)": -11.1, "CCSD(T)": -11.1}, "spread_across_methods_in_powers_of_ten": 1.3, "in_ωB97M-V": {"set_by": "the products' parting", "ΔH_kJ_per_mol": 390, "log10_of_the_prefactor_of_exp(−ΔH/RT)_per_s": 20.3}}}, "species": [{"species": "MoO2(OEt)2", "name": "diethoxodioxomolybdenum", "formula": "C4H10MoO4", "spin": "singlet", "starts_relaxed": {"by the learned potential": 32, "by DFT, until clearly higher": 3}, "in_PBE0-D3(BJ)": {"bonds_to_the_centre": [{"ligand": "O", "count": 2, "distances_Å": {"Mo–O": 1.68}, "bond_order": 1.77, "relaxed_force_constant_N_per_m": 820, "ligand's_intrinsic_charge_e": -0.58}, {"ligand": "OEt", "count": 2, "distances_Å": {"Mo–O": 1.857}, "bond_order": 0.87, "relaxed_force_constant_N_per_m": 407, "ligand's_intrinsic_charge_e": -0.32}], "angles_degrees": {"O–Mo–O": [109, 110]}, "centre's_charge_e": {"intrinsic": 1.81, "Bader": 2.71}, "dipole_moment_D": 4.0, "highest_filled_level_eV": -8.61, "orbital_gap_eV": 6.84, "zero_point_energy_kJ_per_mol": 386.9, "entropy_at_298_K_J_per_mol_K": 462, "strongest_harmonic_infrared_bands_[cm⁻¹,km/mol]": [[619, 137], [1011, 216], [1034, 201], [1099, 297], [1124, 303]], "atoms_Å": "Mo 0.000 0.000 0.000; O -0.299 1.517 -0.658; O 0.519 -1.058 -1.197; C 0.638 1.795 2.927; C 1.762 1.212 2.104; O 1.324 0.132 1.296; H 1.019 2.592 3.569; H 0.185 1.031 3.561; H -0.135 2.224 2.286; H 2.203 1.975 1.455; H 2.553 0.818 2.746; C -1.174 -2.905 1.545; C -2.115 -1.946 0.856; O -1.569 -0.641 0.759; H -0.254 -3.031 0.969; H -0.917 -2.546 2.543; H -1.643 -3.886 1.642; H -2.360 -2.298 -0.150; H -3.050 -1.848 1.415"}}, {"species": "MoO2(OEt)", "name": "ethoxodioxomolybdenum", "formula": "C2H5MoO3", "spin": "doublet", "⟨S²⟩_in_ωB97M-V": 0.754, "starts_relaxed": {"by the learned potential": 32, "by DFT, until clearly higher": 3}, "in_PBE0-D3(BJ)": {"bonds_to_the_centre": [{"ligand": "O", "count": 2, "distances_Å": {"Mo–O": 1.682}, "bond_order": 1.84, "relaxed_force_constant_N_per_m": 805, "ligand's_intrinsic_charge_e": -0.58}, {"ligand": "OEt", "count": 1, "distances_Å": {"Mo–O": 1.851}, "bond_order": 0.91, "relaxed_force_constant_N_per_m": 405, "ligand's_intrinsic_charge_e": -0.32}], "angles_degrees": {"O–Mo–O": [113, 117, 119]}, "centre's_charge_e": {"intrinsic": 1.49, "Bader": 2.24}, "centre's_intrinsic_spin_population": 0.99, "dipole_moment_D": 4.28, "highest_filled_level_eV": -6.87, "orbital_gap_eV": 3.81, "zero_point_energy_kJ_per_mol": 200.0, "entropy_at_298_K_J_per_mol_K": 384, "strongest_harmonic_infrared_bands_[cm⁻¹,km/mol]": [[579, 50], [994, 266], [1032, 169], [1153, 292], [3046, 42]], "atoms_Å": "Mo 0.000 0.000 0.000; O -0.073 -1.578 0.576; O 1.007 0.159 -1.339; C -1.775 2.499 -1.811; C -2.453 1.799 -0.660; O -1.567 0.982 0.074; H -1.347 1.779 -2.510; H -2.498 3.113 -2.352; H -0.974 3.150 -1.455; H -3.274 1.167 -1.010; H -2.874 2.520 0.047"}}, {"species": "OEt", "name": "ethoxyl radical", "formula": "C2H5O", "smiles": "CC[O]", "spin": "doublet", "⟨S²⟩_in_ωB97M-V": 0.754}], "run_times": ["search over shapes, conformers and spins, with the learned potential OrbMol-v2, 3 runs (8 to 19 atoms): 22 to 95 s each on 4 vCPUs (AMD EPYC).", "PBE0-D3(BJ) relaxations and vibrations, in the DFT code (19 atoms): 357 s on 8 vCPUs (AMD EPYC).", "single points in four functionals, with PBE0's charges and bond orders, in the DFT code (19 atoms): 114 s on 8 vCPUs (AMD EPYC).", "PBE0-D3(BJ) relaxations and vibrations, in the DFT code, 2 runs (8 to 11 atoms): 45 to 644 s each on 4 vCPUs (AMD EPYC).", "single points in four functionals, with PBE0's charges and bond orders, in the DFT code, 2 runs (8 to 11 atoms): 31 to 141 s each on 4 vCPUs (AMD EPYC).", "PBE0 single points without and with spin–orbit coupling, in the DFT code (19 atoms): 15 s on 8 vCPUs (AMD EPYC).", "CCSD(T) in a triple-zeta basis, and MP2 in a quadruple-zeta one, in the DFT code (19 atoms): 307 s on 32 vCPUs (AMD EPYC).", "PBE0 single points without and with spin–orbit coupling, in the DFT code, 2 runs (8 to 11 atoms): 19 to 54 s each on 4 vCPUs (AMD EPYC).", "CCSD(T) in a triple-zeta basis, and MP2 in a quadruple-zeta one, in the DFT code (11 atoms): 405 s on 16 vCPUs (AMD EPYC).", "CCSD(T) in a triple-zeta basis, and MP2 in a quadruple-zeta one, in the DFT code (8 atoms): 27 s on 8 vCPUs (AMD EPYC).", "PBE0-D3(BJ) single points of the two unrelaxed fragments, in the DFT code (11 atoms): 14 s on 4 vCPUs (AMD EPYC)."]}